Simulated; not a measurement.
{"reaction": "InF3(PMe3) → InF3 + PMe3", "what": "Loss of PMe3 from trifluoro(trimethylphosphine)indium as a neutral molecule, in the gas", "ligands": {"PMe3": "trimethylphosphine"}, "about": "Each species is calculated as one uncharged molecule in vacuum, in its lowest form found, whatever its form in a real solid, liquid or vapour. Molecules are chosen to fill series, and some have never been made.", "series": ["Loss of PMe3 from MF3(PMe3) as a neutral molecule, in the gas", "Loss of L from InF3L as a neutral molecule, in the gas", "Loss of PMe3 from In(PMe3)Z3 as a neutral molecule, in the gas"], "method": {"program": "The DFT code, in Gaussian basis sets, with all electrons and scalar relativity (X2C).", "structures": "Shapes, conformers and spins were searched with the learned potential OrbMol-v2. The lowest few of each spin were then relaxed in PBE0-D3(BJ), which also gave the harmonic vibrations. That used x2c-TZVPPall on C and H, and the energies' basis on other atoms.", "energies": "Single points on those structures, each with a search for lower electronic states, in x2c-TZVPPall (quadruple zeta from K on) with added diffuse functions, and with no counterpoise correction. Open shells are unrestricted, and so is a singlet where that lowers it. Each species has the spin that is lowest in ωB97M-V, which is the main method. ωB97M(2) is a double hybrid.", "CCSD(T)": "On restricted Hartree–Fock orbitals, in x2c-TZVPPall, plus MP2's change on going to x2c-QZVPPall with added diffuse functions. Hf to Hg instead have cc-pwCVTZ-PP and cc-pwCVQZ-PP, with core potentials. The valence is correlated, with any shells just under it, and the rest is frozen. It isn't extrapolated to a complete basis.", "thermal_terms": "An ideal gas at 1 bar, of rigid rotors with PBE0-D3(BJ)'s unscaled harmonic vibrations. The entropy of modes under about 100 cm⁻¹ is damped by Grimme's formula. Only one conformer counts, so entropies and free energies of floppy molecules are rough. All the methods share these terms, and the spin–orbit shift.", "charges_and_bond_orders": "Intrinsic charges and spin populations come from the DFT code's own form of intrinsic atomic orbitals, and bond orders are Wiberg–Mayer indices in similar orbitals.", "spin_orbit_coupling": "Its shift is that of self-consistent two-component PBE0, in a triple-zeta basis with spin–orbit core potentials on heavy atoms. A light degenerate radical has its first-order lowering instead, and a free F, Cl or Br atom has its hydride's shift plus that lowering (an atom's from the DFT code's built-in PBE atom)."}, "check_against_measurements": "On 25 measured binding enthalpies of neutral ligands (mostly CO on transition metals, and amines and ethers on group 13), ωB97M-V is off by a mean of 13 kJ/mol (12%), and misses the marks that were set beforehand. Its changes between like molecules are 52% off, and 23 of the 27 clear ones have the right sign. The other methods' mean errors are PBE0-D3(BJ) 14% (a miss), r²SCAN-D4 17% (a miss), ωB97M(2) 27% (a miss), CCSD(T) 9.9% on 18. CCSD(T)'s leaves out 2 cases with a free Cu atom or opposed spins, withheld by a rule made after this check showed that such values can be far off.", "check_of_the_search": "Of 139 random reactions that were searched again, with 2.5 times the effort and other random starts, 0 of 263 species and 2 of 32 saddles came out over 4 kJ/mol lower. The largest fall in a barrier was 41 kJ/mol (13%). The reaction enthalpies moved by a mean of 0.1 kJ/mol (0.04%). That leaves out 1 whose repeat hadn't ended.", "products_less_reactants": {"enthalpy_at_298_K_kJ_per_mol": {"ωB97M-V": 151.5, "PBE0-D3(BJ)": 160.4, "r²SCAN-D4": 158.6, "ωB97M(2)": 153.9, "CCSD(T)": 152.0}, "agreement": "The 5 values agree on its sign. They span 9 kJ/mol, or 6% of ωB97M-V's.", "its_parts_kJ_per_mol": {"ωB97M-V electronic energy": 158.6, "spin–orbit shift": 0.1, "PBE0-D3(BJ) zero-point energy": -4.5, "heating to 298 K": -2.6}, "PBE0-D3(BJ)_entropy_at_298_K_J_per_mol_K": 133, "ωB97M-V_Gibbs_energy_at_1_bar_kJ_per_mol": {"298 K": 112, "500 K": 82, "700 K": 53}, "D3(BJ)_dispersion's_part_of_PBE0's_value_kJ_per_mol": 12.8}, "the_broken_bond_in_PBE0-D3(BJ)": {"ligand": "PMe3", "distances_Å": {"In–P": 2.586}, "bond_order": 0.61, "relaxed_force_constant_N_per_m": 99, "ligand's_intrinsic_charge_e": 0.47, "ligand's_Bader_charge_e": 0.34, "electronic_energy_to_part_the_unrelaxed_fragments_kJ_per_mol": 213, "their_relaxation_afterwards_kJ_per_mol": {"the rest": -27, "the ligand": -19}}, "ceilings_on_the_rate": {"method": "A rough ceiling, as no path was searched: the equilibrium constant, times the rate at which the two products would rejoin if every collision of hard spheres 5 Å across did so, and at most kT/h. A barrier to rejoining, a change of spin or the need to line up makes the real rate lower, perhaps by powers of ten. It's the forward rate alone, in the high-pressure limit, so a small molecule at a reactor's pressure can be far slower, and a surface far faster. The rates aren't checked against measurements, and an error of 10 kJ/mol changes one 8-fold at 300 °C. The methods share their entropies, whose error can be tenfold too, and isn't in the spread.", "200 °C": {"log10_of_the_rate_per_s": {"ωB97M-V": 0.2, "PBE0-D3(BJ)": -0.8, "r²SCAN-D4": -0.6, "ωB97M(2)": 0.0, "CCSD(T)": 0.2}, "spread_across_methods_in_powers_of_ten": 1.0, "in_ωB97M-V": {"set_by": "the products' parting", "ΔH_kJ_per_mol": 149, "log10_of_the_prefactor_of_exp(−ΔH/RT)_per_s": 16.6}}, "300 °C": {"log10_of_the_rate_per_s": {"ωB97M-V": 3.2, "PBE0-D3(BJ)": 2.4, "r²SCAN-D4": 2.5, "ωB97M(2)": 3.0, "CCSD(T)": 3.1}, "spread_across_methods_in_powers_of_ten": 0.8, "in_ωB97M-V": {"set_by": "the products' parting", "ΔH_kJ_per_mol": 147, "log10_of_the_prefactor_of_exp(−ΔH/RT)_per_s": 16.6}}, "400 °C": {"log10_of_the_rate_per_s": {"ωB97M-V": 5.3, "PBE0-D3(BJ)": 4.6, "r²SCAN-D4": 4.7, "ωB97M(2)": 5.1, "CCSD(T)": 5.2}, "spread_across_methods_in_powers_of_ten": 0.7, "in_ωB97M-V": {"set_by": "the products' parting", "ΔH_kJ_per_mol": 146, "log10_of_the_prefactor_of_exp(−ΔH/RT)_per_s": 16.6}}}, "species": [{"species": "InF3(PMe3)", "name": "trifluoro(trimethylphosphine)indium", "formula": "C3H9F3InP", "spin": "singlet", "starts_relaxed": {"by the learned potential": 32, "by DFT, until clearly higher": 3}, "in_PBE0-D3(BJ)": {"bonds_to_the_centre": [{"ligand": "F", "count": 3, "distances_Å": {"In–F": 1.961}, "bond_order": 0.58, "relaxed_force_constant_N_per_m": 261, "ligand's_intrinsic_charge_e": -0.63}, {"ligand": "PMe3", "count": 1, "distances_Å": {"In–P": 2.586}, "bond_order": 0.61, "relaxed_force_constant_N_per_m": 99, "ligand's_intrinsic_charge_e": 0.47}], "angles_degrees": {"F–In–F": [116], "F–In–P": [101, 102]}, "centre's_charge_e": {"intrinsic": 1.42, "Bader": 1.91}, "dipole_moment_D": 9.28, "highest_filled_level_eV": -8.53, "orbital_gap_eV": 7.38, "zero_point_energy_kJ_per_mol": 313.5, "entropy_at_298_K_J_per_mol_K": 491, "strongest_harmonic_infrared_bands_[cm⁻¹,km/mol]": [[160, 56], [554, 46], [576, 193], [973, 58], [985, 70]], "atoms_Å": "In 0.000 0.000 0.000; F -1.363 -0.823 -1.145; F 1.862 -0.331 -0.521; F -0.403 1.805 0.652; C 0.121 -3.178 1.848; P -0.179 -1.420 2.154; C 1.019 -0.918 3.414; C -1.807 -1.315 2.937; H 1.116 -3.300 1.420; H 0.046 -3.753 2.772; H -0.610 -3.545 1.127; H 2.026 -1.009 3.005; H 0.928 -1.538 4.307; H 0.847 0.127 3.675; H -2.565 -1.659 2.233; H -1.844 -1.924 3.842; H -2.017 -0.275 3.187"}}, {"species": "InF3", "name": "indium trifluoride", "formula": "F3In", "spin": "singlet", "starts_relaxed": {"by the learned potential": 16, "by DFT, until clearly higher": 3}, "in_PBE0-D3(BJ)": {"bonds_to_the_centre": [{"ligand": "F", "count": 3, "distances_Å": {"In–F": 1.919}, "bond_order": 0.68, "relaxed_force_constant_N_per_m": 374, "ligand's_intrinsic_charge_e": -0.58}], "angles_degrees": {"F–In–F": [120]}, "centre's_charge_e": {"intrinsic": 1.74, "Bader": 2.08}, "dipole_moment_D": 0.02, "highest_filled_level_eV": -11.18, "orbital_gap_eV": 7.74, "zero_point_energy_kJ_per_mol": 13.5, "entropy_at_298_K_J_per_mol_K": 309, "strongest_harmonic_infrared_bands_[cm⁻¹,km/mol]": [[123, 62], [143, 54], [636, 203]], "atoms_Å": "In 0.000 0.000 0.000; F 0.510 -1.172 -1.431; F -0.026 1.899 -0.272; F -0.483 -0.725 1.710"}}, {"species": "PMe3", "name": "trimethylphosphine", "formula": "C3H9P", "smiles": "CP(C)C", "spin": "singlet"}], "run_times": ["search over shapes, conformers and spins, with the learned potential OrbMol-v2, 3 runs (4 to 17 atoms): 17 to 94 s each on 4 vCPUs (AMD EPYC).", "PBE0-D3(BJ) relaxations and vibrations, in the DFT code (17 atoms): 270 s on 8 vCPUs (AMD EPYC).", "single points in four functionals, with PBE0's charges and bond orders, in the DFT code (17 atoms): 131 s on 8 vCPUs (AMD EPYC).", "PBE0-D3(BJ) relaxations and vibrations, in the DFT code, 2 runs (4 to 13 atoms): 23 to 76 s each on 4 vCPUs (AMD EPYC).", "single points in four functionals, with PBE0's charges and bond orders, in the DFT code, 2 runs (4 to 13 atoms): 35 to 56 s each on 4 vCPUs (AMD EPYC).", "PBE0 single points without and with spin–orbit coupling, in the DFT code (17 atoms): 19 s on 8 vCPUs (AMD EPYC).", "CCSD(T) in a triple-zeta basis, and MP2 in a quadruple-zeta one, in the DFT code, 2 runs (13 to 17 atoms): 18 to 494 s each on 16 vCPUs (AMD EPYC).", "PBE0 single points without and with spin–orbit coupling, in the DFT code, 2 runs (4 to 13 atoms): 5 to 7 s each on 4 vCPUs (AMD EPYC).", "CCSD(T) in a triple-zeta basis, and MP2 in a quadruple-zeta one, in the DFT code (4 atoms): 13 s on 8 vCPUs (AMD EPYC).", "PBE0-D3(BJ) single points of the two unrelaxed fragments, in the DFT code (4 atoms): 11 s on 4 vCPUs (AMD EPYC)."]}